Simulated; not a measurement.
{"formula": "Sr4AlGe3", "space_group": "Pmm2", "property": "electric field gradients and quadrupole couplings", "method": {"name": "r²SCAN", "program": "dft", "known_error": "In our tests on 74 crystals, 83 quadrupole couplings of various elements lay typically 10% from the measured ones, and within 25% four times in five, though small ones can be far off."}, "notes": ["The gradients are for atoms at rest. Vzz is the tensor's principal value of largest size. A coupling is the size of eQVzz/h, for the isotope's tabulated quadrupole moment Q (Stone, IAEA, INDC(NDS)-0833, 2021). A site's number counts its element's sites in the structure's order."], "caution": "Some of these results are doubtful; see the notes after them.", "values": {"sites": {"Sr1": {"Vzz_1e21_V_per_m2": -1.23, "asymmetry": 0.47, "isotope": "87Sr", "quadrupole_coupling_size_MHz": 9.04, "highest_NQR_line_MHz": 1.48}, "Sr2": {"Vzz_1e21_V_per_m2": 1.28, "asymmetry": 0.04, "isotope": "87Sr", "quadrupole_coupling_size_MHz": 9.47, "highest_NQR_line_MHz": 1.58}, "Sr3": {"Vzz_1e21_V_per_m2": -1.34, "asymmetry": 0.45, "isotope": "87Sr", "quadrupole_coupling_size_MHz": 9.89, "highest_NQR_line_MHz": 1.62}, "Sr4": {"Vzz_1e21_V_per_m2": -3.87, "asymmetry": 0.06, "isotope": "87Sr", "quadrupole_coupling_size_MHz": 28.6, "highest_NQR_line_MHz": 4.76}, "Al": {"Vzz_1e21_V_per_m2": -0.66, "asymmetry": 0.83, "Vzz_axis": "along c", "isotope": "27Al", "quadrupole_coupling_size_MHz": 2.35, "highest_NQR_line_MHz": 0.64}, "Ge1": {"Vzz_1e21_V_per_m2": -12.2, "asymmetry": 0.79, "isotope": "73Ge", "quadrupole_coupling_size_MHz": 57.9, "highest_NQR_line_MHz": 9.15}, "Ge2": {"Vzz_1e21_V_per_m2": -2.37, "asymmetry": 0.53, "isotope": "73Ge", "quadrupole_coupling_size_MHz": 11.2, "highest_NQR_line_MHz": 1.83}, "Ge3": {"Vzz_1e21_V_per_m2": -12.8, "asymmetry": 0.72, "isotope": "73Ge", "quadrupole_coupling_size_MHz": 60.5, "highest_NQR_line_MHz": 9.64}}}, "structure": {"cell": {"a": 4.252, "b": 4.834, "c": 11.62}, "sites": [["Sr", "1a", 0, 0, 0], ["Sr", "1b", 0, 0.5, 0.4882], ["Sr", "1c", 0.5, 0, 0.2676], ["Sr", "1d", 0.5, 0.5, 0.7725], ["Al", "1a", 0, 0, 0.6904], ["Ge", "1b", 0, 0.5, 0.2013], ["Ge", "1c", 0.5, 0, 0.5595], ["Ge", "1d", 0.5, 0.5, 0.065]], "relaxed_in": "r²SCAN", "starting_structure": "a guess, made by putting other elements into a structure that a learned potential had relaxed, and scaling its cell"}, "ground_state": {"method": "r²SCAN", "program": "dft", "energy_above_hull_meV_per_atom": 25, "magnetic_order": "none"}, "notes_on_the_results": {"notes": ["By Löwdin's projections, Al's p orbital along the axis of Vzz holds 0.83 electrons, and the two across it 0.74 each on average. These counts move charge from anions to cations, so they compare only between sites with like neighbours, and to about 0.03 electron. In our tests an imbalance of under 0.2 electron followed the gradient poorly.", "At Sr1, Sr2, Sr3, Sr4, Ge1, Ge2 and Ge3, a coarser mesh of k-points may change the gradient by up to a quarter, or by 0.04 × 10²¹ V/m² where it is small.", "Where the asymmetry is near 1, Vzz's sign and axis say little."]}, "run_times": {"this_property": ["r²SCAN single point with electric field gradients, 2 runs (8 atoms): 17 s (792 k-points) and 33 s (1,560 k-points) on 16 vCPUs (AMD EPYC).", "r²SCAN single point (8 atoms, 378 k-points): 33 s on 4 vCPUs (AMD EPYC).", "Together these used 16 vCPU-minutes."]}}